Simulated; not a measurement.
{"formula": "Ba12Cl5F19", "space_group": "P-62m", "property": "electronic permittivity and Born charges", "method": {"name": "HSE06 perturbation theory, with the ions held, on the structure from r²SCAN", "program": "dft", "known_error": "In our tests of HSE06 on 19 crystals without moments, the electronic permittivity was typically 2% from the measured one, and at worst 35% too low."}, "notes": ["The indices and the reflectance, at normal incidence, hold well below the gap and above the vibrations, and the polarisability is by Clausius and Mossotti's relation. A single permittivity is a mean over directions, and the single index and the reflectance follow from the mean electronic permittivity. The principal indices are listed lowest first, and the birefringence is their spread.", "Tensors have x along a and y in the plane of a and b, and a Born tensor is that of the atom at its site's listed position, with a row for each direction of the field. An element's sites are numbered in the structure's order.", "The structure's stability wasn't tested in HSE06.", "The remaining notes are on the crystal's structure and ground state.", "The gap of a halide in r²SCAN is typically 25 to 35% too narrow, by our tests."], "structure": {"cell": {"a": 14.08, "c": 4.266}, "sites": [["Ba", "3f", 0.178, 0, 0], ["Ba", "3f", 0.6267, 0, 0], ["Ba", "6k", 0.1662, 0.4755, 0.5], ["Cl", "2c", "1/3", "2/3", 0], ["Cl", "3g", 0.8113, 0, 0.5], ["F", "1a", 0, 0, 0], ["F", "3f", 0.4386, 0, 0], ["F", "3g", 0.2797, 0, 0.5], ["F", "6j", 0.1823, 0.3759, 0], ["F", "6k", 0.1256, 0.6382, 0.5]], "relaxed_in": "r²SCAN", "starting_structure": "a calculated one from the Materials Project"}, "values": {"electronic_permittivity": 2.54, "refractive_index": 1.59, "principal_refractive_indices": [1.591, 1.591, 1.6], "birefringence": 0.009, "reflectance_below_the_gap": 0.052, "electronic_polarisability_Å3_per_formula_unit": 59.3, "electronic_permittivity_tensor": [[2.53, 0, 0], [0, 2.53, 0], [0, 0, 2.56]], "born_charges_e": [{"site": "Ba1", "mean": 2.65, "tensor": [[2.79, 0, 0], [0, 2.54, 0], [0, 0, 2.62]]}, {"site": "Ba2", "mean": 2.64, "tensor": [[2.61, 0, 0], [0, 2.65, 0], [0, 0, 2.65]]}, {"site": "Ba3", "mean": 2.65, "tensor": [[2.56, -0.04, 0], [-0.08, 2.79, 0], [0, 0, 2.58]]}, {"site": "Cl1", "mean": -1.2, "tensor": [[-1.11, 0.01, 0], [-0.01, -1.11, 0], [0, 0, -1.39]]}, {"site": "Cl2", "mean": -1.21, "tensor": [[-1.14, 0, 0], [0, -1.13, 0], [0, 0, -1.36]]}, {"site": "F1", "mean": -1.38, "tensor": [[-1.66, 0, 0], [0, -1.66, 0], [0, 0, -0.82]]}, {"site": "F2", "mean": -1.32, "tensor": [[-1.4, 0, 0], [0, -1.28, 0], [0, 0, -1.27]]}, {"site": "F3", "mean": -1.39, "tensor": [[-1.46, 0, 0], [0, -1.36, 0], [0, 0, -1.35]]}, {"site": "F4", "mean": -1.36, "tensor": [[-1.28, 0.03, 0], [0.06, -1.4, 0], [0, 0, -1.39]]}, {"site": "F5", "mean": -1.34, "tensor": [[-1.45, 0.05, 0], [0.07, -1.34, 0], [0, 0, -1.24]]}]}, "ground_state": {"method": "r²SCAN", "program": "dft", "energy_above_hull_meV_per_atom": 5, "magnetic_order": "none"}, "run_times": {"this_property": ["HSE06 single point (36 atoms, 4 k-points): 25 s on 16 vCPUs (AMD EPYC).", "HSE06 DFPT permittivity and Born charges with their ground state (36 atoms, 4 k-points, further k-points of its own for the field's response): 81 s on 32 vCPUs (AMD EPYC).", "Together these used 50 vCPU-minutes."]}}